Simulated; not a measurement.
{"formula": "Cm(OH)2Cl", "space_group": "P2_1/m", "property": "relaxed structure and formation energy", "method": {"name": "r²SCAN", "program": "dft", "known_error": "On compounds of Pa to Cm in our tests, with or without rVV10, it missed over 50 measured formation enthalpies by 0.07 to 0.08 eV per atom and 147 volumes by 2.2% on average."}, "notes": ["DFT took every step of the relaxation. No distortion of lower symmetry was looked for, except any that an order of spins or orbitals brings, so the crystal may be unstable against one.", "The values with spin–orbit coupling rest on a further run, with no atom moved and the spins started along c. All the others leave it out. With Pa to Cm we haven't tested the coupling's effect on the formation energy against measurement, and it can differ much between functionals and between programs.", "The hull is built from a list of measured and predicted phases of these elements, in the same method. Most of those were relaxed by a learned potential and then loosely by DFT, which in a few left the potential's cell as it was.", "In our tests the cohesive energies of Th to Cm missed by up to 1 eV per atom.", "The density takes Cm's mass number as 247.", "The formation energy leaves out zero-point energy, which matters with so much hydrogen.", "A label such as O1 counts that element's sites, in the structure's order.", "Nearly all the compounds of Cm from which the hull is built are copies of like elements' compounds, so a missing competing phase is likelier than usual.", "Curium has no stable isotope, so this crystal is radioactive.", "Its gap is called direct or indirect in the zone of the magnetic cell, which is twice as large as the crystal's primitive cell and folds its bands.", "The gap in r²SCAN is typically 20 to 30% too narrow, by our tests.", "With spin–orbit coupling a gap in r²SCAN is usually too narrow, so it needn't be nearer the real one than the gap without.", "r²SCAN can choose the wrong magnetic order, or give one to a crystal that really has none."], "caution": "Some of these results are doubtful; see the notes after them.", "values": {"formation_energy_eV_per_atom": -2.2, "energy_above_hull_meV_per_atom": 0, "cohesive_energy_eV_per_atom": 4.77, "band_gap_eV": 4.42, "gap_is_direct": false, "least_direct_gap_eV": 4.43, "density_g_per_cm3": 7.01, "volume_Å3_per_atom": 12.49, "magnetic_order": "antiferromagnetic", "kind_of_order_is_decided_in_this_method": true, "net_moment_μB_per_formula_unit": 0.0, "formation_energy_with_spin_orbit_eV_per_atom": -2.185, "band_gap_with_spin_orbit_eV": 3.77, "dimensions_of_bonding": 3, "is_polar": false, "nearest_neighbours_Å": {"O–H": 0.97, "Cm–O": 2.4, "H–Cl": 2.53}, "neighbours": {"Cm": "6 O at 2.40 to 2.49 Å and 3 Cl (2 at 2.98 and 1 at 3.12 Å)", "O1": "1 H at 0.97 Å and 3 Cm (1 at 2.40 and 2 at 2.49 Å)", "O2": "1 H at 0.97 Å and 3 Cm (1 at 2.44 and 2 at 2.46 Å)", "H1": "1 O at 0.97 Å, facing 2 Cl at 2.53 Å (O–H···Cl 121°)", "H2": "1 O at 0.97 Å, facing 1 Cl at 2.75 Å (O–H···Cl 169°)", "Cl": "2 H at 2.53 Å (bonded to other atoms) and 3 Cm (2 at 2.98 and 1 at 3.12 Å)"}, "shortest_distances_of_other_pairs_Å": {"Cm–Cm": 3.85}, "lowest_mixture_of_other_formulas": [{"formula": "CmCl3·6H2O", "space_group": "P2/c", "share_of_atoms": 0.407, "formation_energy_eV_per_atom": -1.35, "structure_is_by_analogy": true}, {"formula": "CmOCl", "space_group": "P4/nmm", "share_of_atoms": 0.333, "formation_energy_eV_per_atom": -3.267, "structure_is_by_analogy": true}, {"formula": "Cm(OH)3", "space_group": "P6_3/m", "share_of_atoms": 0.259, "formation_energy_eV_per_atom": -1.995, "structure_is_by_analogy": true}], "energy_above_that_mixture_meV_per_atom": -44}, "structure": {"cell": {"a": 6.196, "b": 3.852, "c": 6.813, "beta": 112.82}, "sites": [["Cm", "2e", 0.1894, 0.25, 0.3655], ["O", "2e", 0.0752, 0.25, 0.6643], ["O", "2e", 0.6019, 0.25, 0.4192], ["H", "2e", 0.2002, 0.25, 0.8038], ["H", "2e", 0.6153, 0.25, 0.2827], ["Cl", "2e", 0.7464, 0.25, 0.941]], "relaxed_in": "r²SCAN", "before_relaxation": {"source": "a guess, made by putting other elements into another crystal's structure, with its cell estimated from like compounds, by learned potentials and a fit to DFT's volumes", "space_group": "P2_1/m", "cell": {"a": 6.254, "b": 3.866, "c": 6.866, "beta": 112.41}, "sites": [["Cm", "2e", 0.1911, 0.25, 0.3671], ["O", "2e", 0.0711, 0.25, 0.6639], ["O", "2e", 0.6006, 0.25, 0.4189], ["H", "2e", 0.1923, 0.25, 0.8047], ["H", "2e", 0.6169, 0.25, 0.2835], ["Cl", "2e", 0.7496, 0.25, 0.944]]}}, "notes_on_the_results": {"notes": ["Through its 6 O and 3 Cl, Cm shares faces with 2 Cm, and edges with 6 Cm.", "The formation energy is relative to antiferromagnetic distorted double hcp Cm, O₂ molecules, H₂ molecules and Cl₂ molecules.", "Another structure of this formula, one built by analogy with a form of SmO₂H₂Cl, in space group Pnma, lies 5 meV per atom above the crystal, which counts as a tie, and has nearly the same volume.", "The relaxed crystal is itself among the listed phases, one built by analogy with a form of NdO₂H₂Cl."]}, "run_times": {"relaxation_and_ground_state": ["r²SCAN single point, 10 runs (spin-polarised): from 12 s (12 atoms, 80 k-points, light settings) to 35 s (12 atoms, 72 k-points, light settings) on 4 vCPUs, summing to 4.0 min.", "r²SCAN single point, 12 runs (spin-polarised): from 8 s (24 atoms, 36 k-points, light settings) to 45 s (24 atoms, 144 k-points) on 16 vCPUs, summing to 3.4 min.", "r²SCAN relaxation (12 atoms, 60 k-points, spin-polarised, 9 steps): 49 s on 16 vCPUs (Intel Xeon).", "r²SCAN single point with band energies, 3 runs (24 atoms, spin-polarised): from 18 s (24 k-points, bands at 13 k-points) to 67 s (144 k-points, bands at 159 k-points) on 16 vCPUs (Intel Xeon), summing to 2.0 min.", "r²SCAN+SOC single point with band energies, 2 runs (24 atoms, 24 k-points): 2.0 min (bands at 13 k-points) and 12 min (with a search for the band edges over many further k-points) on 16 vCPUs (Intel Xeon).", "Together these used 5.6 vCPU-hours."]}}